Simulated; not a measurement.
{"formula": "Cu2ZrSe2S", "space_group": "C2/m", "property": "band gap", "method": {"name": "HSE06, without phonons or spin–orbit coupling, but for the values that name the coupling", "program": "dft", "known_error": "In our tests on nine compounds of Cu with an early transition metal, HSE06 was usually too wide, by 0.3 eV on average, and in two such oxides of Ag it was within 0.25."}, "notes": ["Coordinates of k are in the reciprocal axes of the conventional cell."], "caution": "The crystal's structure or ground state is in some doubt; see the notes after the results.", "values": {"band_gap_eV": 1.01, "gap_type": "indirect", "valence_top_at": "zone-boundary point k = (1, 0, 0)", "conduction_bottom_at": "zone-boundary point k = (0, 0, 0.5)", "least_direct_gap_eV": 1.1, "least_direct_gap_at": "zone-boundary point k = (0, 0, 0.5)", "band_gap_with_spin_orbit_eV": 1.01}, "structure": {"cell": {"a": 18.83, "b": 3.823, "c": 6.711, "beta": 95.68}, "sites": [["Cu", "4i", 0.0449, 0, 0.1607], ["Cu", "4i", 0.293, 0, 0.5378], ["Zr", "4i", 0.3465, 0, 0.9504], ["Se", "4i", 0.0867, 0, 0.8302], ["Se", "4i", 0.4175, 0, 0.6396], ["S", "4i", 0.2434, 0, 0.2198]], "relaxed_in": "r²SCAN", "starting_structure": "a calculated one from the Open Quantum Materials Database"}, "ground_state": {"method": "r²SCAN", "program": "dft", "energy_above_hull_meV_per_atom": 17, "band_gap_eV": 0.4, "magnetic_order": "none"}, "notes_on_the_results": {"notes": ["Spin–orbit coupling doesn't change the gap in r²SCAN on this structure, and so is taken not to change HSE06's.", "The remaining notes are on the crystal's structure and ground state.", "The crystal lies 17 meV per atom above another structure of this formula, one from OQMD in space group C2/m too but with its atoms arranged differently."]}, "run_times": {"this_property": ["HSE06 single point with band energies (12 atoms, 80 k-points, bands at 6 k-points): 39 s on 16 vCPUs (AMD EPYC).", "r²SCAN+SOC single point with band energies (12 atoms, 60 k-points, with a search for the band edges over many further k-points): 17 s on 16 vCPUs (AMD EPYC).", "Together these used 15 vCPU-minutes.", "Of these, the runs added for a study of the band edges with spin–orbit coupling (methods run: r²SCAN+SOC) used 4.5 vCPU-minutes.", "A calculation may also rest on runs that weren't added for it."]}}